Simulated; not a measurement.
{"formula": "MnVCl4", "space_group": "Imma", "property": "magnetic ground state among collinear orders", "method": {"name": "r²SCAN+U (U = 1.7 eV on Mn and 1 eV on V)", "program": "dft", "known_error": "On oxides and halides with a U in our tests, it told rightly whether a magnet has a net moment or is an antiferromagnet in 158 of 184, missed measured ordered moments by 0.3 μB on average, and gave an order to 10 of 11 that really have none. Its competing phases and elements may have used any of our builds. Put on one zero, their energies agreed within 0.13 meV per atom in nine of ten, but about one magnetic run in fifty ended in another state."}, "notes": ["The moments are spins alone, and a site's is that within a sphere whose radius is about 0.4 of its atom's shortest bond.", "A label such as Cl2 counts that element's sites, in the structure's order.", "In our tests on five chlorides and bromides, the gap in r²SCAN with a U was up to 1.5 eV too narrow."], "caution": "Some of these results are doubtful; see the notes after them.", "structure": {"cell": {"a": 7.232, "b": 7.42, "c": 10.395}, "sites": [["Mn", "4a", 0, 0, 0], ["V", "4c", 0.25, 0.25, 0.25], ["Cl", "8h", 0, 0.0157, 0.2451], ["Cl", "8i", 0.2416, 0.25, 0.0089]], "relaxed_in": "r²SCAN+U (U = 1.7 eV on Mn and 1 eV on V)", "starting_structure": "a calculated one from the Alexandria database"}, "values": {"magnetic_order": "antiferromagnetic", "kind_of_order_is_decided_in_this_method": false, "net_moment_μB_per_formula_unit": 0.0, "site_moments_μB": {"Mn": [4.5, -4.5], "V": [2.5, -2.5], "Cl2": [0.05, -0.05]}, "list_of_orders": [{"order": "the ground state's order (spins opposed in all of the V–V pairs at 3.66 Å, half of the Mn–V pairs at 3.68 Å, none of the Mn–Mn pairs at 3.71 Å and all at 6.36 Å)", "energy_meV_per_magnetic_atom": -9.6}, {"order": "spins opposed in half of the V–V pairs at 3.66 Å, 3/4 of the Mn–V pairs at 3.68 Å, half of the Mn–Mn pairs at 3.71 Å and half at 6.36 Å", "energy_meV_per_magnetic_atom": -9.0}, {"order": "spins opposed in all of the V–V pairs at 3.66 Å, half of the Mn–V pairs at 3.68 Å, none of the Mn–Mn pairs at 3.71 Å and none at 6.36 Å", "energy_meV_per_magnetic_atom": -8.9}, {"order": "Mn opposed to V (spins opposed in none of the V–V pairs at 3.66 Å, all of the Mn–V pairs at 3.68 Å, none of the Mn–Mn pairs at 3.71 Å and none at 6.36 Å)", "energy_meV_per_magnetic_atom": -8.6}, {"order": "parallel spins", "energy_meV_per_magnetic_atom": 0}]}, "ground_state": {"method": "r²SCAN+U", "program": "dft", "energy_above_hull_meV_per_atom": 1}, "notes_on_the_results": {"notes": ["By their coarse meshes of k-points, the list's energies can be several meV off.", "The magnetic order is undecided, since the lowest states are too close to rank with confidence. One of them has a net moment of 2.0 μB per formula unit, and the values are for another. Spins are opposed in all of the V–V pairs at 3.62 Å and in half of the Mn–V pairs at 3.67 Å. The spins form (100) layers 1.8 Å apart, two up and two down.", "This is the lowest state found from 11 collinear starts. The list's distances and energies, per Mn or V atom, are from rougher runs with fewer k-points, on the structure relaxed from parallel spins. With the two compared states relaxed and with the full k-points, this state lies 12.2 meV per Mn or V atom below parallel spins. The list leaves out further states, from −8.9 up.", "In its magnetic order, a distortion shifts atoms by up to 0.02 Å, which is averaged out in the structure that is given."]}}